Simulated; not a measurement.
{"formula": "CoGe", "space_group": "Pnma", "property": "phonon spectrum", "method": {"name": "harmonic phonons by finite displacements in r²SCAN", "program": "The DFT code for the forces and phonopy 4.13 for the interpolation, with our own scripts for the force constants and sums", "known_error": "In our tests of r²SCAN on magnetic insulators, mostly with a U, the highest optical frequency at Γ, without any longitudinal shift, was typically 1% from the measured one and at worst 35% (17 crystals), and the entropy, which lacks the spins' part, up to 22% too low (4)."}, "notes": ["The force constants are from frozen waves at 12 distinct wavevectors, on a superlattice that is at least 10 Å across.", "The sums over the modes are given whether or not the crystal survives to each temperature, and leave out anharmonicity, thermal expansion and the spins' part.", "An instability between the calculated wavevectors could be missed, as could a weak one to a uniform strain.", "The Debye temperature is that of a Debye spectrum with the same mean frequency, and can lie far from the usual one, which rests on the sound waves.", "The dispersion's lines are in the reciprocal axes of the conventional cell, and run from Γ up to the wave that doubles the primitive cell. A point with * is interpolated, which is least sure for the lowest branches, and can make a real mode imaginary. Without the LO–TO splitting, its longitudinal modes may be too low at ζ = 0, and any interpolated point is less sure.", "Wavevectors q are in the reciprocal axes of the conventional cell.", "The remaining notes are on the crystal's structure and ground state.", "r²SCAN can choose the wrong magnetic order, or give one to a crystal that really has none."], "caution": "Some of these results are doubtful; see the notes after them.", "values": {"has_imaginary_modes": false, "highest_frequency_cm-1": 327, "optical_frequencies_at_gamma_cm-1": [118, 161, 164, 166, 174, 178, 184, 192, 199, 211, 222, 227, 230, 235, 252, 267, 278, 278, 295, 298, 301], "frequencies_at_zone_boundary_cm-1": {"q = (0, 0, 1/2)": [85, 85, 102, 102, 139, 139, 171, 171, 173, 173, 207, 207, 212, 212, 234, 234, 243, 243, 272, 272, 296, 296, 317, 317], "q = (1/2, 0, 1/2)": [100, 100, 118, 118, 132, 132, 142, 142, 205, 205, 212, 212, 224, 224, 226, 226, 252, 252, 262, 262, 297, 297, 301, 301], "q = (1/2, 0, 0)": [110, 110, 112, 112, 142, 142, 153, 153, 166, 166, 206, 206, 221, 221, 227, 227, 237, 237, 269, 269, 292, 292, 324, 324], "q = (0, 1/2, 1/2)": [119, 119, 132, 132, 161, 161, 173, 173, 198, 198, 206, 206, 214, 214, 231, 231, 243, 243, 274, 274, 284, 284, 302, 302], "q = (1/2, 1/2, 0)": [126, 126, 126, 126, 166, 166, 166, 166, 208, 208, 208, 208, 223, 223, 223, 223, 265, 265, 265, 265, 286, 286, 286, 286], "q = (1/2, 1/2, 1/2)": [129, 129, 129, 129, 166, 166, 166, 166, 187, 187, 187, 187, 234, 234, 234, 234, 268, 268, 268, 268, 283, 283, 283, 283], "q = (0, 1/2, 0)": [135, 135, 137, 137, 167, 167, 171, 171, 171, 171, 209, 209, 219, 219, 233, 233, 254, 254, 272, 272, 281, 281, 304, 304]}, "dispersion_cm-1": {"(ζ, 0, 0)": {"ζ = 0": [0, 0, 0, 118, 161, 164, 166, 174, 178, 184, 192, 199, 211, 222, 227, 230, 235, 252, 267, 279, 279, 295, 298, 301], "ζ = 1/8*": [30, 31, 46, 119, 156, 159, 162, 169, 178, 184, 198, 203, 212, 220, 229, 234, 234, 245, 257, 284, 285, 295, 299, 306], "ζ = 1/4*": [59, 60, 90, 125, 148, 150, 150, 161, 169, 193, 205, 210, 216, 222, 223, 228, 233, 245, 252, 285, 291, 295, 300, 319], "ζ = 3/8*": [86, 87, 130, 131, 132, 133, 150, 151, 161, 194, 203, 208, 216, 222, 225, 228, 230, 246, 258, 279, 292, 292, 314, 326], "ζ = 1/2": [110, 110, 112, 112, 142, 142, 153, 153, 166, 166, 206, 206, 221, 221, 227, 227, 237, 237, 269, 269, 292, 292, 324, 324]}, "(0, ζ, 0)": {"ζ = 0": [0, 0, 0, 118, 161, 164, 166, 174, 178, 184, 192, 199, 211, 222, 227, 230, 235, 252, 267, 279, 279, 295, 298, 301], "ζ = 1/8*": [46, 53, 65, 124, 158, 159, 166, 178, 183, 184, 194, 202, 214, 220, 229, 238, 251, 253, 263, 277, 278, 292, 299, 300], "ζ = 1/4": [89, 101, 118, 129, 153, 154, 171, 179, 180, 185, 199, 202, 220, 220, 234, 239, 244, 266, 275, 278, 280, 286, 300, 300], "ζ = 3/8*": [120, 126, 142, 144, 150, 153, 165, 176, 182, 189, 190, 207, 220, 227, 230, 238, 241, 270, 273, 275, 282, 282, 302, 303], "ζ = 1/2": [135, 135, 137, 137, 167, 167, 171, 171, 171, 171, 209, 209, 219, 219, 233, 233, 254, 254, 272, 272, 281, 281, 304, 304]}, "(0, 0, ζ)": {"ζ = 0": [0, 0, 0, 118, 161, 164, 166, 174, 178, 184, 192, 199, 211, 222, 227, 230, 235, 252, 267, 279, 279, 295, 298, 301], "ζ = 1/8*": [24, 27, 41, 115, 156, 165, 167, 174, 175, 187, 192, 200, 211, 221, 224, 231, 235, 254, 266, 282, 286, 292, 301, 301], "ζ = 1/4*": [47, 53, 79, 109, 143, 167, 167, 169, 175, 185, 194, 202, 210, 218, 229, 232, 235, 253, 265, 287, 288, 298, 303, 306], "ζ = 3/8*": [68, 78, 98, 111, 126, 157, 169, 171, 174, 176, 203, 204, 209, 217, 233, 235, 236, 249, 266, 280, 293, 298, 313, 314], "ζ = 1/2": [85, 85, 102, 102, 139, 139, 171, 171, 173, 173, 207, 207, 212, 212, 234, 234, 243, 243, 272, 272, 296, 296, 317, 317]}}, "density_of_states": {"bin_width_cm-1": 20, "percent_of_modes": [0, 0, 0, 1, 2, 5, 8, 8, 10, 7, 11, 13, 8, 9, 13, 3, 0]}, "mean_frequency_cm-1": 208, "mean_frequency_by_element_cm-1": {"Co": 219, "Ge": 197}, "debye_temperature_of_the_mean_frequency_K": 399, "widest_gap_cm-1": 0, "zero_point_energy_meV_per_atom": 38.7, "vibrational_free_energy_meV_per_atom": {"50 K": 39, "100 K": 37, "200 K": 23, "298 K": 0, "600 K": -114, "1000 K": -325}, "vibrational_entropy_J_per_K_mol_atoms": {"50 K": 1.3, "100 K": 6.8, "200 K": 18.6, "298 K": 27.3, "600 K": 43.9, "1000 K": 56.5}, "isochoric_heat_capacity_J_per_K_mol_atoms": {"50 K": 3.8, "100 K": 12.7, "200 K": 20.6, "298 K": 22.8, "600 K": 24.4, "1000 K": 24.7}, "isochoric_specific_heat_at_298_K_J_per_g_K": 0.347, "mean_on_site_force_constant_N_per_m": {"Co": 180, "Ge": 182}, "rms_displacement_along_one_axis_at_298_K_Å": {"Co": 0.064, "Ge": 0.064}, "rms_displacement_along_one_axis_at_0_K_Å": {"Co": 0.038, "Ge": 0.037}, "rms_displacement_by_axis_at_298_K_Å": {"Co": {"a": 0.058, "b": 0.07, "c": 0.062}, "Ge": {"a": 0.062, "b": 0.066, "c": 0.064}}}, "measured": ["Measured on CoGe (P213): Debye temperature 403 K (calorimetric, T^3 term of the low-temperature heat capacity)."], "structure": {"cell": {"a": 5.471, "b": 3.121, "c": 6.116}, "sites": [["Co", "4c", 0.0026, 0.25, 0.1984], ["Ge", "4c", 0.1947, 0.25, 0.5659]], "relaxed_in": "r²SCAN", "starting_structure": "a calculated one from the Alexandria database"}, "ground_state": {"method": "r²SCAN", "program": "dft", "energy_above_hull_meV_per_atom": 0, "magnetic_order": "antiferromagnetic"}, "notes_on_the_results": {"notes": ["With so small a gap the electrons are smeared by 0.15 eV, as a metal's are, which can put some of them across it.", "The band gap in r²SCAN is too small for Born charges, so the LO–TO splitting is left out near Γ, and the top of each band of modes may be too low. So may the highest frequency, and any gap between the bands may be too wide or not be real.", "The zone's boundary is listed only where a wave doubles the cell. The softest mode there has 59% of its kinetic energy on Ge and 41% on Co, and moves the atoms mostly along b.", "The spectrum has no gap wider than 6 cm⁻¹.", "The forces are those of its calculated antiferromagnetic order at 0 K.", "The remaining notes are on the crystal's structure and ground state.", "Calculated moments can open a gap as narrow as this crystal's in one that is really a metal, as r²SCAN's do in TaSe₂, though a real gap may also be wider."]}, "run_times": {"this_property": ["r²SCAN single point, 45 runs (spin-polarised): from 32 s (8 atoms, 864 k-points) to 7.0 min (32 atoms, 216 k-points) on 16 vCPUs (AMD EPYC), summing to 2.3 h.", "phonopy, phonon spectrum and thermal properties from given force constants (8 atoms): 2 s on 4 vCPUs (Intel Xeon).", "phonopy, phonon density of states from given force constants (8 atoms): 1 s on 4 vCPUs (Intel Xeon).", "phonopy, phonon dispersion from given force constants (8 atoms): 1 s on 4 vCPUs (Intel Xeon).", "Together these used 36 vCPU-hours."]}}